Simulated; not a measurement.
{"formula": "NpSnCl6", "space_group": "R-3", "property": "effective masses", "method": {"name": "r²SCAN+rVV10 without spin–orbit coupling or phonons, as the bare bands' conductivity masses, averaged over each edge's carriers at 300 K", "program": "The DFT code and BoltzTraP2 26.3.1", "known_error": "We have no test on magnets or on bands as narrow as its electrons', whose masses depend strongly on the functional, and whose real carriers often hop as small polarons."}, "notes": ["A carrier's mass is the harmonic mean over directions.", "The distance to the next band is the least at one k-point, among the states within 0.1 eV of the edge.", "A density-of-states mass is that of one band with both spins which would hold as many carriers.", "The moments are held in their order, which a real crystal may have lost at 300 K. Another order, even of nearly the same energy, can halve or double a heavy mass.", "In reality an actinide's 5f bands are much changed by spin–orbit coupling and by correlation, which are left out, so the figures for any edge that is made of them are only a rough guide.", "Coordinates of k are in the reciprocal axes of the conventional cell.", "The remaining notes are on the crystal's structure and ground state.", "A partly filled 5f shell has several states in r²SCAN, and a calculation can end in one that is up to 0.1 eV per atom above the lowest, with another gap and another ranking of the magnetic orders.", "The ground state's moments on neptunium are the spins alone, without the orbital moments that spin–orbit coupling brings. The real moments on neptunium, and their order, may be quite different, or they may vanish.", "r²SCAN puts the filled 5f levels of neptunium too high and the empty ones too low, so the real gap may be much wider than r²SCAN's, as it was by 1.5 to 2 eV in our tests of three dioxides.", "r²SCAN+rVV10 can choose the wrong magnetic order, or give one to a crystal that really has none."], "caution": "Some of these results are doubtful; see the notes after them.", "values": {"electron_mass_mₑ": 5.0, "electron_masses_by_direction_mₑ": {"in the ab plane": 5.3, "along c": 4.4}, "electron_density_of_states_mass_mₑ": 6.4, "effective_density_of_conduction_states_at_300_K_per_cm3": 4e+20, "conduction_bottom_at": "zone-boundary point k = (0, 0.5, 1)", "distance_to_the_next_conduction_band_of_its_spin_eV": 0.01, "distance_to_the_conduction_bottom_of_the_other_spin_eV": 0.62, "hole_mass_mₑ": 2.3, "hole_masses_by_direction_mₑ": {"in the ab plane": 2.2, "along c": 2.3}, "hole_density_of_states_mass_mₑ": 1.4, "effective_density_of_valence_states_at_300_K_per_cm3": 4.2e+19, "valence_top_at": "zone-boundary point k = (0, 0, 1.5)", "distance_to_the_next_valence_band_of_its_spin_eV": 0.4, "distance_to_the_valence_top_of_the_other_spin_eV": 0.29}, "structure": {"cell": {"a": 6.567, "c": 18.584}, "sites": [["Np", "3a", 0, 0, 0], ["Sn", "3b", 0, 0, 0.5], ["Cl", "18f", 0.0216, 0.3359, 0.9192]], "relaxed_in": "r²SCAN+rVV10", "starting_structure": "a calculated one from the Open Quantum Materials Database"}, "ground_state": {"method": "r²SCAN+rVV10", "program": "dft", "energy_above_hull_meV_per_atom": 53, "magnetic_order": "ferromagnetic", "kind_of_order_is_decided_in_this_method": false}, "notes_on_the_results": {"notes": ["The gap of these bands, 1.27 eV, is well under HSE06's, 2.34, so their edges may be other states than the real ones, or have other shapes.", "The remaining notes are on the crystal's structure and ground state.", "The magnetic order is undecided, since the lowest states are too close to rank with confidence.", "The gap depends on the order: in r²SCAN+rVV10 and on the same k-points, another state, with opposed spins and no net moment, has a gap that is 0.09 eV wider."]}, "run_times": {"this_property": ["r²SCAN+rVV10 single point with band energies, 5 runs (8 atoms, 200 k-points, spin-polarised): from 29 s (bands at 43 k-points) to 43 s (bands at 289 k-points) on 16 vCPUs, summing to 2.9 min.", "BoltzTraP2, band interpolation and Boltzmann transport (8 atoms, 8 bands, 371 irreducible k-points): 7 s on 4 vCPUs (Intel Xeon).", "Together these used 47 vCPU-minutes."]}}